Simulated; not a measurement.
{"formula": "LaPdPtSi2", "space_group": "P4/nmm", "property": "electric field gradients and quadrupole couplings", "method": {"name": "r²SCAN", "program": "our DFT code", "known_error": "These runs use's own PAW data, which differ from the ground state's."}, "notes": ["The gradients are for atoms at rest. Vzz is the tensor's principal value of largest size. A coupling is the size of eQVzz/h, for the isotope's tabulated quadrupole moment Q (Stone, IAEA, INDC(NDS)-0833, 2021). A site's number counts its element's sites in the structure's order.", "Spin–orbit coupling is left out, which can move the gradients at and beside Pt. In our tests it moved some heavy elements' by next to nothing, and Bi's in Bi₂Se₃ by over half.", "We haven't compared a gradient at Pt with measurement, so the known error doesn't cover it."], "caution": "Some of these results are doubtful; see the notes after them.", "values": {"sites": {"La": {"Vzz_1e21_V_per_m2": 4.79, "asymmetry": 0.0, "isotope": "139La", "quadrupole_coupling_size_MHz": 23.8, "highest_NQR_line_MHz": 5.11}, "Pd": {"Vzz_1e21_V_per_m2": 1.51, "asymmetry": 0.0, "isotope": "105Pd", "quadrupole_coupling_size_MHz": 24.1, "highest_NQR_line_MHz": 7.22}, "Pt": {"Vzz_1e21_V_per_m2": 2.86, "asymmetry": 0.0, "Vzz_axis": "along c (towards a neighbouring Si)"}, "Si1": {"Vzz_1e21_V_per_m2": -2.98, "asymmetry": 0.0}, "Si2": {"Vzz_1e21_V_per_m2": 0.3, "asymmetry": 0.0}}}, "structure": {"origin_choice": 2, "cell": {"a": 4.313, "c": 9.849}, "sites": [["La", "2c", 0.25, 0.25, 0.2551], ["Pd", "2a", 0.75, 0.25, 0], ["Pt", "2c", 0.25, 0.25, 0.6192], ["Si", "2b", 0.75, 0.25, 0.5], ["Si", "2c", 0.25, 0.25, 0.8708]], "relaxed_in": "r²SCAN", "starting_structure": "a guess, made by putting other elements into another crystal's structure, and relaxing or resizing it with learned potentials"}, "ground_state": {"method": "r²SCAN", "program": "our DFT code", "energy_above_hull_meV_per_atom": 0, "magnetic_order": "none"}, "notes_on_the_results": {"notes": ["At Pt, a coarser mesh of k-points changes the gradient by 5%.", "By Löwdin's projections in our DFT code, Pt's d orbitals hold 8.89 electrons, and dxy + dx²−y² − (dxz + dyz)/2 − dz² is −0.06, with z along the axis of Vzz. These counts move charge from anions to cations, so they compare only between sites with like neighbours, and to about 0.03 electron. A positive imbalance makes Vzz more positive, but uneven p orbitals, which aren't counted, often outweigh it.", "The gradient at Pd and Pt is what is left of large parts that cancel. In our repeats of gradients over 0.3 × 10²¹ V/m² that passed our other checks, our DFT code's and VASP's sizes differed by over a quarter at 3 of 36 sites of Pd.", "At La, Pd, Si1 and Si2, a coarser mesh of k-points may change the gradient by up to a quarter, or by 0.04 × 10²¹ V/m² where it is small."]}, "run_times": {"this_property": ["Our DFT code, r²SCAN single point with electric field gradients (10 atoms, 2,250 k-points): 1.9 min on 4 vCPUs (Intel Xeon).", "Our DFT code, r²SCAN single point with electric field gradients on a coarser k-mesh as a check (10 atoms, 1,024 k-points): 32 s on 4 vCPUs (Intel Xeon).", "Our DFT code, r²SCAN single point (10 atoms, 486 k-points): 21 s on 4 vCPUs (AMD EPYC).", "Together these used 11 vCPU-minutes."]}}